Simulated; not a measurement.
{"formula": "Ba3Au4Bi2", "space_group": "C2/m", "property": "Bader charges", "method": {"name": "r²SCAN+rVV10, with Bader's analysis of the density", "program": "our DFT code", "known_error": "In our tests on over 100 crystals, our DFT code's and VASP's mean charges of an element differed by 0.01 e in the median, and by about 0.3 e at most, in perchlorates, where our DFT code's match a calculation with all the electrons."}, "notes": ["Sites are numbered by element in the order of the structure's list, and are given only where an element's atoms differ by 0.05 e or more.", "A Bader charge is not an oxidation state: in a salt it's usually smaller, and in an alloy it also counts how the atoms share the space.", "Our own script averages the atoms' charges, and gives any maximum of the density on a bond between two like atoms of a non-metal or metalloid to those atoms.", "Electrons between the atoms, as in an electride, count as an atom's unless the density has a maximum there.", "The values leave out spin–orbit coupling."], "values": {"mean_charges_e": {"Ba": 1.36, "Au": -0.74, "Bi": -0.56}, "charges_of_unlike_sites_e": {"Au1": -0.77, "Au2": -0.7}, "mean_basin_volumes_Å3": {"Ba": 27.4, "Au": 30.6, "Bi": 36.4}}, "structure": {"cell": {"a": 12.393, "b": 4.828, "c": 9.655, "beta": 106.21}, "sites": [["Ba", "2a", 0, 0, 0], ["Ba", "4i", 0.3372, 0, 0.3286], ["Au", "4i", 0.0539, 0, 0.3948], ["Au", "4i", 0.275, 0, 0.9486], ["Bi", "4i", 0.387, 0, 0.7199]], "relaxed_in": "r²SCAN+rVV10", "starting_structure": "a calculated one from the Alexandria database"}, "ground_state": {"method": "r²SCAN+rVV10", "program": "our DFT code", "energy_above_hull_meV_per_atom": 44, "magnetic_order": "none"}, "run_times": {"this_property": ["Our DFT code, r²SCAN+rVV10 single point with Bader charges (9 atoms, 384 k-points): 25 s on 16 vCPUs (AMD EPYC)."]}}